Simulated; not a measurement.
{"formula": "Sr8RhSi2O14", "space_group": "C2", "property": "relaxed structure and formation energy", "method": {"name": "r²SCAN", "program": "dft", "known_error": "On oxides and halides in our tests, it missed measured formation enthalpies by 0.07 eV per atom and volumes by 1% on average. Its competing phases and elements may have used any of our builds. Put on one zero, their energies agreed within 0.13 meV per atom in nine of ten, but about one magnetic run in fifty ended in another state."}, "notes": ["A learned potential took the relaxation's first steps, and DFT finished it. No distortion of lower symmetry was looked for, except any that an order of spins or orbitals brings, so the crystal may be unstable against one.", "The hull is built from a list of measured and predicted phases of these elements, in the same method. Most of those were relaxed by a learned potential and then loosely by DFT, which in a few left the potential's cell as it was.", "In our tests the cohesive energies of 22 transition metals missed by 0.4 eV per atom on average, and a compound carries its elements' errors in proportion.", "A label such as Sr1 counts that element's sites, in the structure's order.", "The formation energy is relative to fcc Sr (ferromagnetic in r²SCAN, unlike the real metal; the moments lower that metal by about 8 meV per Sr atom), fcc Rh, diamond Si and O₂ molecules.", "Our list of phases has no other structure of this formula, so none was compared.", "Its gap is called direct or indirect in the zone of the magnetic cell, which is twice as large as the crystal's primitive cell and folds its bands.", "The calculation leaves out spin–orbit coupling, which is strong on Rh, and can change or remove the moments, and with them the order and any gap.", "r²SCAN can choose the wrong magnetic order, or give one to a crystal that really has none."], "caution": "Some of these results are doubtful; see the notes after them.", "structure": {"cell": {"a": 18.877, "b": 5.698, "c": 7.205, "beta": 110.23}, "sites": [["Sr", "4c", 0.0236, 0, 0.7987], ["Sr", "4c", 0.0908, 0.4817, 0.4563], ["Sr", "4c", 0.1654, 0.4992, 0.9897], ["Sr", "4c", 0.1849, 0.9949, 0.2896], ["Rh", "2a", 0, 0.501, 0], ["Si", "4c", 0.1737, 0.9726, 0.7063], ["O", "4c", 0.0386, 0.5042, 0.7549], ["O", "4c", 0.0775, 0.2596, 0.1345], ["O", "4c", 0.0773, 0.7383, 0.1336], ["O", "4c", 0.0908, 0.0212, 0.5383], ["O", "4c", 0.1742, 0.0292, 0.9283], ["O", "4c", 0.1965, 0.697, 0.6997], ["O", "4c", 0.2364, 0.1366, 0.6587]], "relaxed_in": "r²SCAN", "before_relaxation": {"source": "a guess, made by putting other elements into another crystal's structure, and relaxing or resizing it with learned potentials", "space_group": "C2", "cell": {"a": 18.88, "b": 5.706, "c": 7.19, "beta": 110.4}, "sites": [["Sr", "4c", 0.0233, 0, 0.8002], ["Sr", "4c", 0.0915, 0.4804, 0.4552], ["Sr", "4c", 0.1653, 0.4983, 0.9925], ["Sr", "4c", 0.1847, 0.9945, 0.2896], ["Rh", "2a", 0, 0.4998, 0], ["Si", "4c", 0.1732, 0.9726, 0.7065], ["O", "4c", 0.0383, 0.5019, 0.7568], ["O", "4c", 0.0784, 0.2593, 0.1369], ["O", "4c", 0.0782, 0.7377, 0.1356], ["O", "4c", 0.0903, 0.0209, 0.5375], ["O", "4c", 0.1739, 0.0299, 0.9288], ["O", "4c", 0.1966, 0.6978, 0.7004], ["O", "4c", 0.2359, 0.1369, 0.6588]]}}, "values": {"formation_energy_eV_per_atom": -2.95, "energy_above_hull_meV_per_atom": 1, "cohesive_energy_eV_per_atom": 5.71, "band_gap_eV": 0.58, "gap_is_direct": true, "least_direct_gap_eV": 0.58, "density_g_per_cm3": 4.95, "volume_Å3_per_atom": 14.54, "magnetic_order": "antiferromagnetic", "kind_of_order_is_decided_in_this_method": true, "net_moment_μB_per_formula_unit": 0.0, "dimensions_of_bonding": 3, "is_polar": true, "nearest_neighbours_Å": {"Si–O": 1.63, "Rh–O": 1.98, "Sr–O": 2.39}, "neighbours": {"Sr1": "9 O at 2.59 to 2.91 Å", "Sr2": "8 O (6 at 2.39 to 2.69 and 2 at 3.13 to 3.28 Å) and 1 Rh at 3.14 Å [1 more O at 3.74 Å]", "Sr3": "8 O at 2.41 to 3.06 Å and 1 Si at 3.07 Å [1 more O at 3.28 Å]", "Sr4": "7 O at 2.44 to 2.93 Å [1 more O at 3.35 Å]", "Rh": "6 O (2 at 1.98, 2 at 2.00 and 2 at 2.13 Å) [RhO₆ octahedron, angles 87 to 94°]", "Si": "4 O (2 at 1.63 and 2 at 1.64 Å) [SiO₄ tetrahedron]", "O1, O2 and O3": "1 Rh at 1.98 to 2.13 Å and 5 Sr at 2.39 to 2.91 Å", "O4 and O5": "1 Si at 1.63 to 1.64 Å and 5 Sr at 2.55 to 3.13 Å", "O6": "1 Si at 1.63 Å and 3 Sr (1 at 2.48, 1 at 2.49 and 1 at 2.61 Å)", "O7": "1 Si at 1.64 Å and 4 Sr (3 at 2.48 to 2.69 and 1 at 3.28 Å)"}, "shortest_distances_of_other_pairs_Å": {"Sr–Sr": 3.32}, "lowest_mixture_of_other_formulas": [{"formula": "Sr2SiO4", "space_group": "P2_1/c", "share_of_atoms": 0.56, "formation_energy_eV_per_atom": -3.296, "structure_is_from": "the Materials Project"}, {"formula": "Sr4RhO6", "space_group": "R-3c", "share_of_atoms": 0.44, "formation_energy_eV_per_atom": -2.512, "structure_is_from": "the Materials Project"}], "energy_above_that_mixture_meV_per_atom": 1}, "notes_on_the_results": {"notes": ["Through its 7 to 9 O, each Sr shares faces with 3 to 7 Sr and 0 to 2 Rh, edges with 3 to 7 Sr and 1 to 2 Si, and corners with 4 to 8 Sr, 0 to 2 Rh and 0 to 3 Si. Through its 6 O, Rh shares faces with 8 Sr, and corners with 6 Sr. Through its 4 O, Si shares edges with 6 Sr, and corners with 5 Sr.", "The relaxed crystal is itself among the listed phases, one built by analogy with a form of Sr₈PtSi₂O₁₄.", "Without a U, the gap in r²SCAN of a compound with moments on an open d shell can be several times too narrow."]}, "run_times": {"relaxation_and_ground_state": ["The learned potential PET-MAD, first guess at the structure, which DFT may not use (25 atoms): 20 s on 4 vCPUs (AMD EPYC).", "r²SCAN single point, 2 runs (25 atoms): 19 s (36 k-points, light settings) and 35 s (24 k-points, spin-polarised) on 4 vCPUs (AMD EPYC).", "r²SCAN single point, 13 runs (spin-polarised): from 13 s (25 atoms, 36 k-points, light settings) to 1.7 min (50 atoms, 60 k-points) on 16 vCPUs (AMD EPYC), summing to 7.2 min.", "r²SCAN relaxation (25 atoms, 48 k-points, spin-polarised, 5 steps): 33 s on 16 vCPUs (AMD EPYC).", "r²SCAN single point with band energies, 2 runs (50 atoms, 60 k-points, spin-polarised): 4.3 min (bands at 60 k-points) and 5.9 min (bands at 112 k-points) on 16 vCPUs (AMD EPYC).", "r²SCAN single point, 2 runs (25 atoms, 120 k-points, spin-polarised): 38 to 53 s each on 16 vCPUs (AMD EPYC).", "Together these used 5.3 vCPU-hours."]}}